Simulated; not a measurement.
{"formula": "K2MgPd2O6", "space_group": "C2/m", "property": "relaxed structure and formation energy", "method": {"name": "r²SCAN", "program": "dft", "known_error": "On oxides and halides in our tests, it missed measured formation enthalpies by 0.07 eV per atom and volumes by 1% on average. Its competing phases and elements may have used any of our builds. Put on one zero, their energies agreed within 0.13 meV per atom in nine of ten, but about one magnetic run in fifty ended in another state."}, "notes": ["A learned potential took the relaxation's first steps, and DFT finished it. No distortion of lower symmetry was looked for, except any that an order of spins or orbitals brings, so the crystal may be unstable against one.", "The hull is built from a list of measured and predicted phases of these elements, in the same method. Most of those were relaxed by a learned potential and then loosely by DFT, which in a few left the potential's cell as it was.", "In our tests the cohesive energies of 22 transition metals missed by 0.4 eV per atom on average, and a compound carries its elements' errors in proportion.", "A label such as O1 counts that element's sites, in the structure's order.", "The formation energy is relative to bcc K, hcp Mg, fcc Pd (ferromagnetic in r²SCAN, unlike the real metal; the moments lower that metal by about 10 meV per Pd atom) and O₂ molecules.", "Our list of phases has no other structure of this formula, so none was compared.", "In our tests on compounds of Rh, Ir, Pd, Pt or Au with oxygen or a halogen, the gap in r²SCAN was typically 30 to 50% narrower than HSE06's, which may itself be too wide."], "values": {"formation_energy_eV_per_atom": -1.399, "energy_above_hull_meV_per_atom": 0, "cohesive_energy_eV_per_atom": 4.0, "band_gap_eV": 1.93, "gap_is_direct": false, "least_direct_gap_eV": 2.11, "density_g_per_cm3": 4.61, "volume_Å3_per_atom": 13.47, "magnetic_order": "none", "dimensions_of_bonding": 3, "is_polar": false, "nearest_neighbours_Å": {"Pd–O": 2.02, "Mg–O": 2.08, "K–O": 2.67}, "neighbours": {"K": "6 O (2 at 2.67, 2 at 2.68 and 2 at 2.69 Å)", "Mg": "6 O (2 at 2.08 and 4 at 2.09 Å) [MgO₆ octahedron, angles 82 to 98°]", "Pd": "6 O (2 at 2.02 and 4 at 2.03 Å) [PdO₆ octahedron, angles 82 to 97°]", "O1": "2 Pd at 2.03 Å, 1 Mg at 2.08 Å and 2 K at 2.69 Å", "O2": "2 Pd at 2.02 and 2.03 Å, 1 Mg at 2.09 Å and 2 K at 2.67 and 2.68 Å"}, "shortest_distances_of_other_pairs_Å": {"K–K": 3.04, "Mg–Pd": 3.05, "Pd–Pd": 3.05, "K–Mg": 3.52, "K–Pd": 3.53}, "lowest_mixture_of_other_formulas": [{"formula": "K2Pd3O7", "space_group": "Pnma", "share_of_atoms": 0.455, "formation_energy_eV_per_atom": -0.888, "structure_is_by_analogy": true}, {"formula": "K2PdO3", "space_group": "P6_3/mcm", "share_of_atoms": 0.318, "formation_energy_eV_per_atom": -1.136, "structure_is_from": "Alexandria"}, {"formula": "Mg6PdO8", "space_group": "Fm-3m", "share_of_atoms": 0.227, "formation_energy_eV_per_atom": -2.51, "structure_is_by_analogy": true}], "energy_above_that_mixture_meV_per_atom": -64}, "structure": {"cell": {"a": 5.273, "b": 9.204, "c": 6.347, "beta": 105.85}, "sites": [["K", "4g", 0, 0.1651, 0], ["Mg", "2c", 0, 0, 0.5], ["Pd", "4h", 0, 0.334, 0.5], ["O", "4i", 0.2858, 0, 0.3299], ["O", "8j", 0.2253, 0.1716, 0.6689]], "relaxed_in": "r²SCAN", "before_relaxation": {"source": "a guess, made by putting other elements into another crystal's structure, and relaxing or resizing it with learned potentials", "space_group": "C2/m", "cell": {"a": 5.269, "b": 9.209, "c": 6.348, "beta": 105.84}, "sites": [["K", "4g", 0, 0.1639, 0], ["Mg", "2c", 0, 0, 0.5], ["Pd", "4h", 0, 0.3342, 0.5], ["O", "4i", 0.2853, 0, 0.3291], ["O", "8j", 0.2254, 0.1715, 0.67]]}}, "notes_on_the_results": {"notes": ["Through its 6 O, Mg shares edges with 6 Pd. Through its 6 O, Pd shares edges with 3 Mg and 3 Pd. That count leaves out K.", "The relaxed crystal is itself among the listed phases, one built by analogy with a form of Na₂MgPd₂O₆.", "No moments survive from a start with parallel spins.", "The band gap is indirect, from the zone-boundary point k = (0, 1, 0) to a point near k = (0.65, 0, −0.38). The least direct gap lies at a point near k = (0.1, 0.99, 0.09). Here k is in the reciprocal axes of the conventional cell."]}, "run_times": {"relaxation_and_ground_state": ["The learned potential PET-MAD, first guess at the structure, which DFT may not use (11 atoms): 10 s on 4 vCPUs (Intel Xeon).", "r²SCAN single point, 2 runs (11 atoms): 13 s (80 k-points, spin-polarised) and 17 s (240 k-points) on 4 vCPUs (AMD EPYC).", "r²SCAN relaxation (11 atoms, 80 k-points, 4 steps): 12 s on 4 vCPUs (AMD EPYC).", "r²SCAN single point with band energies, 3 runs (11 atoms, 80 k-points): from 15 s (bands at 65 k-points) to 21 s (bands at 115 k-points) on 4 vCPUs (AMD EPYC), summing to 52 s.", "Together these used 6.9 vCPU-minutes."]}}